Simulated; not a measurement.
{"formula": "Cu2CoMn3(PO4)6", "space_group": "P1", "property": "refractive index and optical absorption", "method": {"name": "r²SCAN+U by independent particles, moved to HSE06's gap, without excitons, local fields, phonons or spin–orbit coupling", "program": "dft", "known_error": "We have no test on magnets, and in our tests on 54 other crystals with direct gaps over 1.2 eV, it missed the refractive index measured below the gap by 3% on average."}, "notes": ["HSE06 can hold up moments and open a false gap in a compound that is really a metal, as many with one d electron or a mixed valence are.", "The onsets share the error of HSE06's gap. In our tests on 44 magnetic insulators of 3d metals, HSE06 missed the measured gap, mostly an edge of absorption, by 0.7 eV on average, and was usually too wide.", "Coordinates of k are in the reciprocal axes of the conventional cell.", "The remaining notes are on the crystal's structure and ground state.", "r²SCAN binds monovalent Cu in oxides too weakly against divalent Cu and the metal, by about 0.1 eV for each Cu atom in our test against measurement. So it makes Cu₂O unstable against CuO and Cu, though the real one is stable.", "r²SCAN+U can choose the wrong magnetic order, or give one to a crystal that really has none.", "With a U, an order of the d orbitals can distort a crystal far more than it really does."], "caution": "Some of these results are doubtful; see the notes after them.", "values": {"refractive_index_at_long_wavelengths": 2.01, "electronic_permittivity": 4.03, "refractive_index_at_589_nm": 2.26, "refractive_index_at_589_nm_by_polarisation": {"at 6° from c": 2.13, "at 53° from b": 2.29, "at 17° from a": 2.34}, "birefringence_at_long_wavelengths": 0.1, "birefringence_at_589_nm": 0.208, "abbe_number": null, "onset_of_direct_absorption_at_1_per_μm_eV": 2.2, "onset_above_band_gap_eV": 0.06, "onset_of_direct_absorption_at_10_per_μm_eV": 2.42, "direct_absorption_at_589_nm_per_μm": 0, "efficiency_of_an_ideal_solar_cell_0.5_μm_thick_by_direct_absorption_percent": 17.6}, "structure": {"cell": {"a": 8.168, "b": 8.273, "c": 8.439, "alpha": 117.64, "beta": 92.27, "gamma": 118.37}, "sites": [["Cu", "1a", 0, 0, 0], ["Cu", "1a", 0.4921, 0.9881, 0.4851], ["Co", "1a", 0.135, 0.7073, 0.8462], ["Mn", "1a", 0.3595, 0.2864, 0.6419], ["Mn", "1a", 0.636, 0.7094, 0.3473], ["Mn", "1a", 0.8555, 0.2807, 0.1349], ["P", "1a", 0.0349, 0.7791, 0.2393], ["P", "1a", 0.2475, 0.5076, 0.4556], ["P", "1a", 0.4476, 0.2166, 0.964], ["P", "1a", 0.5504, 0.7904, 0.0316], ["P", "1a", 0.7433, 0.4782, 0.5212], ["P", "1a", 0.9485, 0.1978, 0.7397], ["O", "1a", 0.0426, 0.8214, 0.0788], ["O", "1a", 0.0879, 0.3331, 0.2556], ["O", "1a", 0.1099, 0.1687, 0.6838], ["O", "1a", 0.1937, 0.6382, 0.6092], ["O", "1a", 0.2355, 0.941, 0.3995], ["O", "1a", 0.2438, 0.0373, 0.9419], ["O", "1a", 0.3048, 0.3753, 0.4914], ["O", "1a", 0.382, 0.813, 0.9921], ["O", "1a", 0.414, 0.6836, 0.4285], ["O", "1a", 0.4458, 0.1928, 0.7717], ["O", "1a", 0.4874, 0.4368, 0.1202], ["O", "1a", 0.5311, 0.5882, 0.8777], ["O", "1a", 0.5623, 0.8182, 0.2272], ["O", "1a", 0.5796, 0.2923, 0.5358], ["O", "1a", 0.6062, 0.1806, 0.0062], ["O", "1a", 0.6691, 0.5968, 0.4792], ["O", "1a", 0.7456, 0.0132, 0.5716], ["O", "1a", 0.7566, 0.9846, 0.0645], ["O", "1a", 0.8112, 0.3645, 0.3652], ["O", "1a", 0.8788, 0.8105, 0.3162], ["O", "1a", 0.9042, 0.6586, 0.7153], ["O", "1a", 0.9296, 0.1624, 0.9078], ["O", "1a", 0.9787, 0.4125, 0.7943], ["O", "1a", 0.9829, 0.5468, 0.1598]], "relaxed_in": "r²SCAN+U (U = 2.3 eV on Co and 1.7 eV on Mn)", "starting_structure": "a calculated one from the Alexandria database"}, "ground_state": {"method": "r²SCAN+U", "program": "dft", "energy_above_hull_meV_per_atom": 57, "magnetic_order": "ferrimagnetic", "kind_of_order_is_decided_in_this_method": false}, "notes_on_the_results": {"notes": ["Every transition is moved up by 1.60 eV, which makes the least direct gap 2.20 eV, as in HSE06. The band gap in HSE06 is 2.15 eV, and without phonons nothing is absorbed between the two.", "The transition across r²SCAN+U's least direct gap, at the zone-boundary point k = (0.5, −0.5, 0), is weak: its Kane energy 2|p|²/m is 0.05 eV, as a mean over polarisations. No transition at that point up to 3.0 eV higher has a mean Kane energy of 1 eV.", "The polarisations' onsets lie close together: their spread, from where one reaches 1 per μm to where all do, is 0.04 eV.", "Up to 9 eV, the mean ε₂, smoothed by 0.1 eV, has peaks of 1.3 at 2.4 eV, 2.9 at 4.1 eV and 2.9 at 5.2 eV.", "The mean index doesn't rise from 656 nm to 486, where it is 2.16 and 1.96, so it has no Abbe number.", "Sunlight (AM1.5G) offers 11.6 mA/cm² above the band gap of 2.15 eV, of which a film 500 nm thick on a mirror, with no reflection at its front, absorbs 10.4 by direct transitions. With only the radiative loss of a perfect absorber with that gap, a film's efficiency would be 17.6%. That is as uncertain as the absorption near the edge.", "The shift exceeds the gap that it corrects, so the strength of the absorption near the edge is uncertain. Where that absorption is strong, the index is uncertain too, even at long wavelengths. In a magnet one shift for all transitions is crude, and those within an ion's own shell, which colour many such crystals, are missing.", "The remaining notes are on the crystal's structure and ground state.", "The crystal's relaxation began in space group R3 with 36 atoms in the primitive cell, and didn't keep that symmetry.", "The crystal has moments on Cu, which has no U, and in our tests on such compounds the gap in r²SCAN+U was typically a third of HSE06's."]}, "run_times": {"this_property": ["HSE06 single point with band energies (36 atoms, 3×3×3 k-mesh, bands at 10 k-points, spin-polarised): 5.3 min on 16 vCPUs (AMD EPYC).", "r²SCAN+U single point with independent-particle optics (36 atoms, 5×5×5 k-mesh, 254 bands, k·p interpolation between the k-points, spin-polarised): 6.8 min on 16 vCPUs (AMD EPYC).", "r²SCAN+U single point with independent-particle optics (36 atoms, 5×5×5 k-mesh, 1 k-point for the optics, 65 empty bands, spin-polarised): 6.7 min on 16 vCPUs (AMD EPYC).", "Together these used 5.0 vCPU-hours."]}}